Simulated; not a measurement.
{"formula": "Sc2ZrP2", "space_group": "P4/mbm", "property": "optical response and colour of a metal", "method": {"name": "r²SCAN", "program": "dft", "known_error": "In our tests on 21 metals, its reflectance near 633 nm missed the measured one by 4 percentage points in the median, but by 19 to 28 in copper, TiN and AuAl₂, and in an earlier test by 38 in VN."}, "notes": ["The spectrum is that of independent particles, without local fields or spin–orbit coupling. The free electrons' damping isn't calculated, but taken as 0.1 eV. The transitions between bands are smeared by 0.1 eV, and their lifetimes, which would smooth peaks and dips, are left out.", "A reflectance is a flat surface's at normal incidence, and the colour is that of its mirror reflection in daylight. They and ε are means over polarisations. The film is free-standing and has that mean ε, and the sunlight is AM1.5G. The sphere is far smaller than the wavelength, and a value for a range is a mean over photon energy. The dip is the lowest clear local minimum from 390 to 750 nm, and its place is only rough.", "These are the figures of the magnetic order that is given, and can change much with that order. The plasma energy and colour can be far off if the moments are false.", "The lowest plasmon is taken as the first energy at which ε₁ rises through zero with an ε₂ under 2, or under 5 if that zero is sharp. The strongest peak of energy loss can lie far higher. Over 8 eV ε₁ often grazes zero, so the plasmon can be many eV wide, and another zero could have counted. Its energy hasn't been tested against measurement."], "caution": "The crystal's structure or ground state is in some doubt; see the notes after the results.", "values": {"unscreened_plasma_energy_of_free_electrons_eV": 2.62, "least_unscreened_plasma_energy_over_polarisations_eV": 2.36, "polarisation_of_plasmon_and_onset": "along c", "lowest_plasmon_eV": 17.88, "interband_onset_eV": null, "reflectance_percent": {"450 nm": 40, "550 nm": 45, "633 nm": 44, "650 nm": 44}, "permittivity_at_633_nm": {"ε1": 7.0, "ε2": 16}, "dip_in_reflectance": {"wavelength_nm": 440, "reflectance_percent": 39}, "interband_ε2": {"0.5 eV": 50, "0.75 eV": 33, "1 eV": 22, "1.25 eV": 15, "1.5 eV": 13, "2 eV": 16, "3 eV": 12, "5 eV": 9.5}, "colour_CIELAB": {"L*": 72, "a*": -1, "b*": 4, "C*": 4}, "sunlight_absorbed_by_an_opaque_piece_percent": 52, "daylight_through_a_10_nm_film_percent": 29, "width_of_hyperbolic_range_eV": 0.0, "absorption_of_a_small_sphere_in_water_um2_per_um3": {"400 to 700 nm": 14, "700 to 1350 nm": 7.2}, "mean_interband_ε2_from_800_to_2500_nm": 25}, "structure": {"cell": {"a": 7.064, "c": 3.642}, "sites": [["Sc", "4g", 0.1553, 0.6553, 0], ["Zr", "2b", 0, 0, 0.5], ["P", "4h", 0.3505, 0.8505, 0.5]], "relaxed_in": "r²SCAN", "starting_structure": "a calculated one from the Alexandria database"}, "ground_state": {"method": "r²SCAN", "program": "dft", "energy_above_hull_meV_per_atom": 81, "magnetic_order": "antiferromagnetic", "kind_of_order_is_decided_in_this_method": false}, "notes_on_the_results": {"notes": ["The free electrons' plasma energy is 2.62 eV (2.4 across c and 3.1 along c). The plasmon is given for light polarised along c, where the crystal conducts best. That polarisation's ε₁ first rises through zero at 1.40 eV, but with an ε₂ of 11 that is too damped to count as a plasmon. The lowest zero that is sharp, or has little loss, is the plasmon at 17.88 eV.", "Up to 8 eV, the mean ε₂ of the transitions between bands has a local peak of 11 at 5.4 eV. For light polarised along c, the ε₂ of the transitions between bands is already over 1 at 0.3 eV, the lowest energy that is looked at, so no onset is given. A clear window, in which it stays under 1 just above the plasmon, is looked for only where the plasmon lies under 5 eV.", "At 633 nm, depending on the polarisation, it reflects 47% across c and 39% along c, a contrast of 8 points.", "The absorption of a small sphere of it in water has no strong, clear peak between 0.5 and 5 eV, but rises to 40 μm² per μm³ by 5 eV. The sphere's plasmon needs ε₁ near −3.5 and a small ε₂.", "From 1.13 eV to 1.40 eV, ε₁ is negative for one polarisation and positive for another, and that is the widest of several such stretches. But to count as hyperbolic it has to be larger in size than ε₂ in both, and no such range is 0.05 eV wide. Within that stretch it comes nearest at 1.28 eV, where ε is 3.4 + 15i across c and −2.7 + 15i along c.", "The remaining notes are on the crystal's structure and ground state.", "The magnetic order is undecided, since the lowest states are too close to rank with confidence. Only some starts reach its moments, and DFT often gives such a metal moments that the real one lacks, so this one's may not be real."]}, "run_times": {"this_property": ["r²SCAN single point with independent-particle optics (10 atoms, 450 k-points, 225-point k-mesh for the optics, 129 bands, k·p interpolation between the k-points, spin-polarised): 40 s on 16 vCPUs (AMD EPYC)."]}}